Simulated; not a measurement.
{"formula": "KTl2MoF6", "space_group": "Fm-3m", "property": "surface energy and band edges", "of": {"face": "(1 1 0)", "termination": "2 F, with KTl2MoF2 at 1.45 Å beneath it as cut"}, "method": {"name": "r²SCAN+U (U = 2.7 eV on Mo) on a slab, with HSE06 for the band edges that are marked so", "program": "dft", "known_error": "Magnets with a gap are untested, and on ten faces of other crystals ionisation energies were on average 0.8 eV too low in r²SCAN and 0.4 eV off in HSE06, and up to 1.7 and 1.1 too low. No slab in those tests had a U."}, "notes": ["Those differ slightly, which adds to the error of any difference between the runs, and can by itself fail a check.", "The slab was started in the crystal's magnetic order, and no other was tried at the face.", "The band edges are the crystal's own, and leave out the face's states in the gap.", "The moments are sizes, for each element's outermost atoms, however deep those lie. Each is within a sphere whose radius is about 0.4 of its atom's shortest bond, so a change in that bond at the face changes the value by that alone.", "The cut breaks 20.7 Tl–F (3.21 Å) and 6.9 K–F (2.47 Å) bonds per nm², for the two new faces together.", "With a U, the d or f electrons at a face may have several states, and no other was sought.", "The slab is bare and stoichiometric. A learned potential (PET-OMat) chose its cut and starting positions, from which r²SCAN+U relaxed it, with its middle held. A reconstruction may have been missed.", "The remaining notes are on the crystal's structure and ground state.", "The gap in r²SCAN+U may be too narrow, but a U on Mo or W can also open a gap in a crystal that is really a metal.", "r²SCAN+U can choose the wrong magnetic order, or give one to a crystal that really has none."], "caution": "Some of these results are doubtful; see the notes after them.", "structure": {"cell": {"a": 9.056}, "sites": [["K", "4a", 0, 0, 0], ["Tl", "8c", 0.25, 0.25, 0.25], ["Mo", "4b", 0.5, 0.5, 0.5], ["F", "24e", 0.2731, 0, 0]], "relaxed_in": "r²SCAN+U (U = 2.7 eV on Mo)", "starting_structure": "a measured one from the Crystallography Open Database", "slab": {"atoms": 60, "thickness_A": 19.2, "surface_cell": {"a": 6.4, "b": 9.06, "gamma": 90.0}}}, "values": {"surface_energy_J_per_m2": null, "ionisation_energy_eV": 5.0, "electron_affinity_eV": 2.61, "ionisation_energy_hse06_eV": 4.67, "electron_affinity_hse06_eV": 2.34, "gap_at_face_eV": 2.23, "filled_surface_states_above_valence_top_eV": 0.15, "tensile_surface_stress_averaged_over_directions_N_per_m": 0.5, "outer_atoms_move_out_from_slab_middle_A": {"F": -0.23}, "moment_within_spheres_of_topmost_atoms_μB": {"Mo": 1.74}, "their_moment_within_spheres_in_the_crystal_μB": {"Mo": 1.73}}, "ground_state": {"method": "r²SCAN+U", "program": "dft", "energy_above_hull_meV_per_atom": 14, "magnetic_order": "ferromagnetic", "kind_of_order_is_decided_in_this_method": false}, "notes_on_the_results": {"notes": ["Relaxed in a learned potential, the crystal would itself distort in this face's cell. That may have lowered the surface energy by up to 0.15 J/m², so it isn't given as a value. The slab's free planes may have distorted too, so its other values are less sure.", "The values leave out spin–orbit coupling, which takes the crystal's gap from 2.39 to 2.09 eV, and can move both band edges.", "The remaining notes are on the crystal's structure and ground state.", "The magnetic order is undecided, since the lowest states are too close to rank with confidence."]}, "run_times": {"this_property": ["The learned potential PET-OMat, first guess at the structure, which DFT may not use (10 atoms): 7 s on 4 vCPUs (Intel Xeon).", "The learned potential PET-OMat, screening and relaxations of candidate slabs, 3 runs (at most 96 atoms): from 2.0 min (1 face) to 4.5 min (7 faces) on 16 vCPUs, summing to 9.2 min.", "r²SCAN+U relaxation in a fixed cell, 5 runs (spin-polarised, cell with vacuum): from 42 s (40 atoms, 6 k-points, 6 steps) to 2.3 min (60 atoms, 6 k-points, 10 steps) on 16 vCPUs, summing to 7.0 min.", "r²SCAN+U relaxation in a fixed cell (60 atoms, 4 k-points, spin-polarised, cell with vacuum, 5 steps): 3.4 min on 4 vCPUs (Intel Xeon 6975P-C).", "r²SCAN+U single point, 5 runs (spin-polarised, cell with vacuum): from 41 s (60 atoms, 12 k-points) to 2.3 min (100 atoms, 9 k-points) on 16 vCPUs (AMD EPYC), summing to 5.7 min.", "r²SCAN+U single point, 5 runs (spin-polarised): from 18 s (20 atoms, 54 k-points) to 3.0 min (60 atoms, 9 k-points, cell with vacuum) on 4 vCPUs, summing to 4.8 min.", "r²SCAN+U single point with band energies, 3 runs (spin-polarised, cell with vacuum): from 67 s (60 atoms, 12 k-points, bands at 14 k-points) to 2.7 min (100 atoms, 9 k-points, bands at 12 k-points) on 16 vCPUs (AMD EPYC), summing to 5.2 min.", "r²SCAN+U single point with band energies (10 atoms, 4×4×4 k-mesh, bands at 1 k-point, spin-polarised): 8 s on 4 vCPUs (AMD EPYC).", "HSE06 single point (10 atoms, 4×4×4 k-mesh, spin-polarised): 11 s on 16 vCPUs (AMD EPYC).", "PBEsol+U single point (10 atoms, 16 k-points, spin-polarised): 6 s on 4 vCPUs (AMD EPYC).", "HSE06 single point (10 atoms, 4×4×4 k-mesh, spin-polarised): 26 s on 16 vCPUs (AMD EPYC).", "HSE06 single point (40 atoms, 4 k-points, spin-polarised, cell with vacuum): 95 s on 16 vCPUs (AMD EPYC).", "Together these used 8.4 vCPU-hours.", "These runs were for 3 cuts of its faces together."]}}